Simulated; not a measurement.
{"formula": "TlSnGe2Br8", "space_group": "P-1", "property": "relaxed structure and formation energy", "method": {"name": "r²SCAN+rVV10", "program": "our DFT code"}, "notes": ["A learned potential took the relaxation's first steps, and DFT finished it. No distortion of lower symmetry was looked for, except any that an order of spins or orbitals brings, so the crystal may be unstable against one.", "The values with spin–orbit coupling rest on a further run, with no atom moved. All the others leave it out. In our tests on six compounds, our DFT code and VASP differed by 0.01 eV per atom on average in the coupling's effect on the formation energy.", "The hull is built from a list of measured and predicted phases of these elements, in the same method. Most of those were relaxed by a learned potential and then loosely by DFT, which in a few left the potential's cell as it was.", "Without spin–orbit coupling, which lowers free atoms of Tl, Pb, Bi and Po, the cohesive energy is too high.", "The states at the Fermi level are averaged over about 0.1 eV.", "A label such as Br1 counts that element's sites, in the structure's order.", "Our list of phases has no other structure of this formula, so none was compared."], "caution": "Some of these results are doubtful; see the notes after them.", "values": {"formation_energy_eV_per_atom": -0.631, "energy_above_hull_meV_per_atom": 101, "cohesive_energy_eV_per_atom": 2.78, "band_gap_eV": 0.0, "states_at_fermi_level_per_eV_per_atom": 0.19, "unenhanced_sommerfeld_coefficient_mJ_per_K2_per_mol_of_atoms": 0.45, "density_g_per_cm3": 4.62, "volume_Å3_per_atom": 33.16, "magnetic_order": "none", "formation_energy_with_spin_orbit_eV_per_atom": -0.613, "band_gap_with_spin_orbit_eV": 0.0, "states_at_fermi_level_with_spin_orbit_per_eV_per_atom": 0.19, "dimensions_of_bonding": 3, "is_polar": false, "nearest_neighbours_Å": {"Ge–Br": 2.47, "Sn–Br": 2.77, "Tl–Br": 3.23}, "neighbours": {"Tl": "6 Br (2 at 3.23, 2 at 3.25 and 2 at 3.26 Å) [TlBr₆ octahedron, angles 75 to 105°]", "Sn": "6 Br (2 at 2.77, 2 at 2.78 and 2 at 2.85 Å) [SnBr₆ octahedron, angles 86 to 94°]", "Ge": "5 Br (4 at 2.47 to 2.78 and 1 at 3.26 Å) [1 more Br at 3.46 Å]", "Br1 and Br2": "1 Sn at 2.77 to 2.78 Å, 1 Ge at 2.76 to 2.78 Å (Sn–Br–Ge 136 to 141°) and 1 Tl at 3.23 to 3.25 Å", "Br3": "1 Ge at 2.58 Å and 1 Sn at 2.85 Å (Ge–Br–Sn 126°)", "Br4": "2 Ge at 2.47 and 3.26 Å and 1 Tl at 3.26 Å"}, "lowest_mixture_of_other_formulas": [{"formula": "GeBr3", "space_group": "C2/m", "share_of_atoms": 0.333, "formation_energy_eV_per_atom": -0.631, "structure_is_by_analogy": true}, {"formula": "TlSn2Br5", "space_group": "I4/mcm", "share_of_atoms": 0.333, "formation_energy_eV_per_atom": -0.884, "structure_is_from": "the Materials Project"}, {"formula": "TlGeBr3", "space_group": "P2_12_12_1", "share_of_atoms": 0.208, "formation_energy_eV_per_atom": -0.75, "structure_is_by_analogy": true}, {"formula": "GeBr2", "space_group": "P2_1/c", "share_of_atoms": 0.125, "formation_energy_eV_per_atom": -0.563, "structure_is_from": "the Materials Project"}], "energy_above_that_mixture_meV_per_atom": 101}, "structure": {"cell": {"a": 6.561, "b": 6.919, "c": 8.841, "alpha": 84.54, "beta": 85.08, "gamma": 87.95}, "sites": [["Tl", "1a", 0, 0, 0], ["Sn", "1b", 0, 0, 0.5], ["Ge", "2i", 0.4638, 0.4835, 0.2532], ["Br", "2i", 0.25, 0.8203, 0.7119], ["Br", "2i", 0.2669, 0.8396, 0.2814], ["Br", "2i", 0.2426, 0.3359, 0.4879], ["Br", "2i", 0.2563, 0.3777, 0.0581]], "relaxed_in": "r²SCAN+rVV10", "before_relaxation": {"source": "a calculated one from the Alexandria database", "space_group": "P-1", "cell": {"a": 6.966, "b": 7.167, "c": 9.156, "alpha": 85.37, "beta": 85.36, "gamma": 84.32}, "sites": [["Tl", "1a", 0, 0, 0], ["Sn", "1b", 0, 0, 0.5], ["Ge", "2i", 0.4425, 0.4538, 0.2508], ["Br", "2i", 0.2339, 0.8062, 0.711], ["Br", "2i", 0.236, 0.8049, 0.2858], ["Br", "2i", 0.2508, 0.3048, 0.4736], ["Br", "2i", 0.2887, 0.3405, 0.0441]]}}, "notes_on_the_results": {"notes": ["Through its 6 Br, Tl shares edges with 2 Sn, and corners with 8 Ge. Through its 6 Br, Sn shares edges with 2 Tl, and corners with 6 Ge. Through its 5 Br, Ge shares an edge with 1 Ge, and corners with 4 Tl and 3 Sn.", "The formation energy is relative to hcp Tl, grey Sn, diamond Ge and solid Br₂.", "No moments survive from a start with parallel spins.", "Its Fermi level lies about 0.8 eV below a gap of about 1.3 eV, with 1 hole between them for every 12 atoms.", "In our runs, under 1% of the halogen-rich crystals that began from a measured structure were metals without moments. So the real crystal may distort, split its valences or take moments, and have a gap, though HSE06 seldom opened one in such a metal's own structure."], "on_the_method": {"known_error": "On compounds with a large volume per atom in our tests, it missed measured formation enthalpies by 0.06 eV per atom and volumes by 1.7% on average. Its competing phases and elements may have used any of our builds. Put on one zero, their energies agreed within 0.13 meV per atom in nine of ten, but about one magnetic run in fifty ended in another state."}}, "run_times": {"relaxation_and_ground_state": ["The learned potential PET-MAD, first guess at the structure, which DFT may not use (12 atoms): 21 s on 4 vCPUs (AMD EPYC).", "Our DFT code, r²SCAN+rVV10 single point, 3 runs (12 atoms): from 6 s (54 k-points, light settings) to 9 s (54 k-points, spin-polarised, light settings) on 16 vCPUs (Intel Xeon), summing to 22 s.", "Our DFT code, r²SCAN+rVV10 relaxation, 2 runs (12 atoms): 17 s (224 k-points, 2 steps) and 47 s (96 k-points, 11 steps) on 16 vCPUs (Intel Xeon).", "Our DFT code, r²SCAN+rVV10 single point with band energies (12 atoms, 120 k-points, bands at 324 k-points): 28 s on 16 vCPUs (Intel Xeon).", "Our DFT code, r²SCAN+rVV10 single point with density of states (12 atoms, 54 k-points, 432-point k-mesh for the density of states): 15 s on 16 vCPUs (Intel Xeon).", "Our DFT code, r²SCAN+rVV10+SOC single point with density of states (12 atoms, 54 k-points, 432-point k-mesh for the density of states): 50 s on 16 vCPUs (Intel Xeon).", "Together these used 49 vCPU-minutes."]}}